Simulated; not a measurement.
{"material": "amorphous SiO₂/largely crystalline HfO₂ with an oxide layer of 75% Th and 25% Sr", "family": "dipole layers between amorphous silica and largely crystalline hafnia", "design": {"dopant": "Sr", "codopant": "Th", "share": 75}, "added_cations_1e14_per_cm2": {"Sr": 1.81, "Th": 5.44}, "method": "Learned potentials made this structure. NEP89 quenched the two films, and PET-MAD relaxed them, and then, with every mass set to 25 u, melted the middle of the stack at 5000 K, held it at 3200 K for 4.5 ps, cooled it to 1400 K in 9 ps and then to 100 K, and relaxed it. r²SCAN at 500 eV (PAW, Γ point, dipole correction) then relaxed it for up to 12 steps, towards 0.12 eV/Å. Atoms tagged 0 stayed where the potentials put them, and those tagged 2 moved as one body. The undoped stacks' and crystalline oxides' values were calculated beforehand in the DFT code, with the same PAW files. A threshold shift is the vacuum step of a blank, which is the same stack with a layer of HfO₂, less this stack's.", "check_against_measurements": "This method missed its check: for six elements, differences between mean shifts were 0.32 V off, where 0.25 was allowed and predicting no change gives 0.44. That supports a large change's direction, and not its size. The other quantities are unchecked. Measured with Sr alone, in other stacks: the most negative of five caps of unknown dose (Kirsch et al., Applied Physics Letters, 2008), whose shifts were 0.25 to 0.6 V in size (Sivasubramani et al., VLSI Symposium 2007). No measured shift was compared for Th.", "limits": "There is no silicon channel, gate metal or fixed charge, and the layer was put at the interface by hand. The potentials have no explicit long-range electrostatics. PET-MAD's energies favour large dipoles more than r²SCAN's do, so it probably exaggerates differences between layers. The slab's free faces can set its gap. The melt's height is fixed by an assumed volume for each oxide, which the added thickness mostly repeats.", "note": "This is one small glass. Its step scatters from glass to glass by 0.6 to 1.2 V, depending on the layer, so only the mean of many is a prediction. A state's shares are as the DFT code divides it among the atoms, and another division would give other shares.", "zero_of_the_shifts": "The blank only adds HfO₂ to HfO₂, which should shift nothing, yet its vacuum step lies 0.26 ± 0.05 V from that of the stack with no layer, for an unknown cause. So the zero of these shifts is unsure by about that much, and those from the blank were mostly more negative than the measured ones.", "threshold_shift_of_all_cells_V": {"mean": -0.555, "standard_error": 0.072, "cells": 128, "mean_from_the_stack_with_no_layer": -0.291}, "r2SCAN": {"vacuum_step_hafnia_less_silica_eV": -1.025, "slab_gap_eV": 3.998, "highest_filled_state_shares": {"Si": 0.04, "O": 0.93, "Hf": 0.0, "Th": 0.0, "Sr": 0.02}, "lowest_empty_state_shares": {"Si": 0.02, "O": 0.43, "Hf": 0.06, "Th": 0.47, "Sr": 0.02}, "threshold_shift_V": -0.95, "largest_force_left_eV_per_angstrom": 0.097, "dopants": {"Sr": {"effective_coordination_number": 4.61, "oxygen_bond_angstrom": 2.541, "share_of_its_oxygens_on_Si": 0.57, "share_of_its_oxygens_on_Hf": 0.43}, "Th": {"effective_coordination_number": 5.71, "oxygen_bond_angstrom": 2.335, "share_of_its_oxygens_on_Si": 0.46, "share_of_its_oxygens_on_Hf": 0.57}}, "Si_O_Si_bridges": 41, "oxygens_on_one_Si": 14, "O_O_bonds": 0}, "structure_from_the_learned_potentials": {"cell_angstrom": [10.5, 10.5, 30.0], "elements": "Si Si O O O Si O Si Si O O Si O O Si O O O O O O Si O O Si Si Si Si O O O Si O O O O Si O Si O O O O O Si O O O Si O O Si O Si O O Si O O O Si O Si O O O O O Si O Si O O O O Hf O Hf O Hf O O Hf O Hf Hf O O Hf O O O Hf O Hf O Hf O O O Hf O Hf O Hf Hf O Hf O O O O O O O O O O O O Hf O O O O Hf Hf O O Hf O O O Hf Hf Hf O Hf O O Hf O O O O O O Th O O O O Th O O O O Sr Sr Th Th O O Th O Th", "tags": "0110110001000111101101101011110110011101111111001001001110100000110001002121111122221222211212122111112211122121112121212212121212222122211122111111111111111111111111", "positions_angstrom": [[5.265, 9.789, 6.409], [7.545, 5.753, 9.493], [4.84, 0.389, 12.762], [4.364, 3.748, 6.814], [8.673, 5.264, 10.605], [1.445, 4.188, 12.894], [2.082, 4.79, 7.464], [4.171, 7.804, 8.422], [0.012, 1.104, 7.136], [5.54, 8.411, 12.241], [4.382, 6.175, 8.142], [0.307, 8.926, 6.144], [2.952, 1.602, 7.619], [2.076, 7.209, 20.756], [0.109, 7.93, 10.808], [10.0, 0.708, 14.01], [5.258, 3.538, 13.815], [5.263, 8.869, 7.786], [0.358, 4.066, 11.662], [2.872, 9.273, 12.162], [6.665, 4.502, 8.934], [6.031, 9.772, 12.987], [1.796, 2.92, 9.374], [0.81, 10.486, 6.247], [3.315, 10.477, 13.198], [8.231, 9.89, 6.381], [5.737, 8.401, 15.706], [6.273, 6.95, 12.043], [3.019, 4.088, 12.508], [2.157, 1.094, 13.176], [0.596, 0.721, 8.634], [5.916, 2.972, 15.233], [7.378, 9.989, 19.006], [3.448, 6.298, 5.773], [4.139, 8.991, 5.483], [10.309, 8.25, 12.341], [2.745, 9.34, 10.52], [7.387, 2.431, 10.561], [2.056, 1.378, 8.952], [0.593, 6.391, 10.621], [9.271, 8.232, 9.967], [7.164, 7.614, 15.757], [6.579, 6.688, 10.451], [4.927, 1.954, 16.06], [10.259, 5.014, 10.458], [0.842, 3.068, 13.986], [1.498, 8.148, 5.353], [10.365, 4.466, 8.94], [0.941, 1.39, 14.263], [6.758, 9.815, 5.722], [2.825, 8.132, 7.564], [6.202, 3.187, 9.865], [8.307, 6.558, 8.233], [2.994, 7.885, 5.956], [3.853, 8.304, 9.932], [2.835, 0.388, 10.003], [4.663, 4.265, 12.48], [8.932, 0.849, 6.773], [1.275, 8.832, 10.188], [9.318, 9.075, 5.455], [3.603, 5.219, 7.034], [0.397, 2.699, 7.025], [4.455, 2.186, 7.42], [5.073, 0.924, 6.583], [5.165, 3.694, 11.071], [1.889, 6.549, 16.211], [5.297, 2.321, 8.819], [10.45, 8.149, 7.562], [1.056, 3.74, 8.134], [5.118, 5.856, 12.551], [9.045, 8.014, 8.392], [8.076, 9.159, 7.814], [2.128, 5.787, 24.587], [9.056, 9.959, 20.978], [9.123, 5.786, 24.584], [9.089, 8.806, 19.235], [7.561, 10.143, 12.648], [7.358, 6.112, 20.533], [9.116, 7.247, 20.614], [7.382, 0.858, 20.504], [9.116, 2.977, 24.643], [2.122, 0.536, 24.593], [0.374, 1.828, 24.221], [0.378, 0.574, 22.638], [2.079, 3.451, 19.225], [9.13, 9.666, 23.124], [9.128, 0.538, 24.595], [0.374, 3.301, 22.835], [3.875, 7.076, 24.22], [0.403, 4.804, 18.903], [6.139, 4.202, 16.345], [5.625, 8.226, 24.647], [0.378, 6.095, 20.495], [5.621, 0.536, 24.58], [5.609, 8.712, 19.196], [7.383, 0.569, 22.637], [2.126, 4.414, 23.116], [9.096, 1.998, 20.764], [2.13, 1.991, 20.739], [3.768, 4.748, 19.015], [9.198, 3.442, 19.242], [5.698, 7.255, 20.693], [9.121, 4.412, 23.118], [7.361, 5.823, 22.637], [0.437, 8.043, 16.764], [3.897, 6.093, 20.514], [0.61, 8.498, 14.807], [5.618, 4.416, 23.12], [2.128, 2.978, 24.644], [2.188, 3.524, 17.18], [2.125, 8.228, 24.645], [7.499, 4.812, 18.942], [2.187, 9.952, 20.996], [5.604, 9.928, 20.927], [7.38, 8.547, 22.835], [7.584, 2.152, 18.74], [5.621, 5.784, 24.598], [9.161, 4.699, 20.93], [3.863, 0.567, 22.632], [9.183, 3.791, 17.068], [5.626, 9.658, 23.116], [5.618, 2.976, 24.644], [5.656, 4.724, 20.885], [3.876, 8.543, 22.827], [2.083, 9.131, 17.277], [3.87, 1.827, 24.213], [3.856, 0.87, 20.552], [3.872, 3.291, 22.819], [5.616, 1.949, 20.54], [7.375, 7.076, 24.221], [0.378, 8.547, 22.825], [0.38, 5.824, 22.632], [7.368, 3.296, 22.825], [0.356, 0.901, 20.558], [0.378, 7.08, 24.215], [2.127, 9.664, 23.118], [3.88, 5.82, 22.636], [2.167, 8.711, 19.359], [2.073, 4.697, 20.952], [3.851, 10.062, 19.008], [7.371, 1.83, 24.215], [9.13, 8.226, 24.647], [0.333, 2.234, 18.928], [0.353, 9.975, 19.186], [7.61, 7.06, 12.961], [0.404, 7.495, 18.796], [1.416, 1.221, 15.786], [0.717, 4.557, 16.169], [3.881, 7.55, 19.04], [9.717, 6.413, 16.134], [4.592, 7.386, 15.193], [1.327, 5.524, 13.795], [3.365, 0.493, 16.798], [7.33, 2.287, 14.894], [7.346, 7.402, 18.709], [3.666, 2.043, 18.742], [9.304, 9.144, 17.097], [8.29, 2.006, 12.631], [8.654, 1.131, 16.665], [8.909, 8.631, 13.926], [7.733, 5.773, 16.858], [6.144, 9.552, 14.604], [5.324, 9.176, 17.068], [5.552, 3.396, 18.751], [3.316, 9.787, 14.658], [2.587, 7.436, 14.333]]}, "structure_after_r2SCAN": {"cell_angstrom": [10.5, 10.5, 30.0], "elements": "Si Si O O O Si O Si Si O O Si O O Si O O O O O O Si O O Si Si Si Si O O O Si O O O O Si O Si O O O O O Si O O O Si O O Si O Si O O Si O O O Si O Si O O O O O Si O Si O O O O Hf O Hf O Hf O O Hf O Hf Hf O O Hf O O O Hf O Hf O Hf O O O Hf O Hf O Hf Hf O Hf O O O O O O O O O O O O Hf O O O O Hf Hf O O Hf O O O Hf Hf Hf O Hf O O Hf O O O O O O Th O O O O Th O O O O Sr Sr Th Th O O Th O Th", "tags": "0110110001000111101101101011110110011101111111001001001110100000110001002121111122221222211212122111112211122121112121212212121212222122211122111111111111111111111111", "positions_angstrom": [[5.265, 9.789, 6.409], [7.538, 5.759, 9.475], [4.954, 0.564, 12.5], [4.364, 3.748, 6.814], [8.66, 5.269, 10.601], [1.557, 4.359, 12.761], [2.082, 4.79, 7.464], [4.171, 7.804, 8.422], [0.012, 1.104, 7.136], [5.631, 8.569, 12.09], [4.382, 6.175, 8.142], [0.307, 8.926, 6.144], [2.952, 1.602, 7.619], [2.158, 7.5, 20.535], [0.121, 7.961, 10.78], [10.108, 0.994, 13.89], [5.17, 3.723, 13.799], [5.263, 8.869, 7.786], [0.387, 4.149, 11.621], [2.956, 9.404, 12.116], [6.665, 4.502, 8.934], [6.161, 9.957, 12.763], [1.793, 2.918, 9.371], [0.81, 10.486, 6.247], [3.453, 10.695, 13.035], [8.231, 9.89, 6.381], [5.805, 8.679, 15.496], [6.322, 7.082, 11.956], [3.088, 4.222, 12.262], [2.261, 1.281, 12.988], [0.596, 0.721, 8.634], [6.055, 3.255, 15.108], [7.457, 10.247, 18.803], [3.448, 6.298, 5.773], [4.139, 8.991, 5.483], [10.374, 8.195, 12.326], [2.771, 9.373, 10.485], [7.508, 2.366, 10.355], [2.056, 1.378, 8.952], [0.594, 6.436, 10.498], [9.279, 8.283, 9.957], [7.236, 7.901, 15.567], [6.604, 6.77, 10.368], [5.209, 2.267, 16.111], [10.249, 5.065, 10.423], [1.037, 3.278, 13.912], [1.498, 8.148, 5.353], [10.365, 4.466, 8.94], [1.081, 1.596, 14.12], [6.758, 9.815, 5.722], [2.825, 8.132, 7.564], [6.271, 3.158, 9.82], [8.307, 6.558, 8.233], [2.994, 7.885, 5.956], [3.846, 8.291, 9.929], [2.879, 0.408, 9.968], [4.722, 4.397, 12.386], [8.932, 0.849, 6.773], [1.291, 8.885, 10.198], [9.318, 9.075, 5.455], [3.603, 5.219, 7.034], [0.397, 2.699, 7.025], [4.455, 2.186, 7.42], [5.073, 0.924, 6.583], [5.365, 3.704, 11.102], [1.963, 6.853, 16.024], [5.297, 2.321, 8.819], [10.45, 8.149, 7.562], [1.056, 3.74, 8.134], [5.149, 5.992, 12.427], [9.045, 8.014, 8.392], [8.076, 9.159, 7.814], [2.219, 6.121, 24.359], [9.153, 10.268, 20.742], [9.215, 6.121, 24.355], [9.17, 9.089, 19.015], [7.706, 10.271, 12.452], [7.43, 6.39, 20.309], [9.2, 7.542, 20.384], [7.482, 1.153, 20.27], [9.208, 3.311, 24.415], [2.214, 0.87, 24.365], [0.466, 2.162, 23.993], [0.47, 0.909, 22.409], [2.178, 3.732, 19.007], [9.221, 10.0, 22.895], [9.22, 0.872, 24.366], [0.465, 3.635, 22.606], [3.967, 7.411, 23.991], [0.501, 5.08, 18.674], [6.289, 4.55, 16.128], [5.716, 8.56, 24.418], [0.463, 6.386, 20.264], [5.712, 0.87, 24.351], [5.701, 8.996, 18.997], [7.475, 0.903, 22.408], [2.218, 4.748, 22.887], [9.194, 2.304, 20.552], [2.212, 2.289, 20.529], [3.891, 4.996, 18.813], [9.291, 3.722, 19.034], [5.791, 7.569, 20.483], [9.212, 4.746, 22.889], [7.453, 6.157, 22.409], [0.568, 8.384, 16.565], [3.998, 6.363, 20.285], [0.773, 8.865, 14.627], [5.71, 4.75, 22.891], [2.219, 3.313, 24.416], [2.315, 3.818, 16.967], [2.217, 8.563, 24.417], [7.584, 5.064, 18.726], [2.279, 10.26, 20.768], [5.696, 10.242, 20.716], [7.471, 8.881, 22.606], [7.717, 2.414, 18.488], [5.712, 6.118, 24.369], [9.26, 5.0, 20.706], [3.955, 0.901, 22.404], [9.314, 4.125, 16.828], [5.718, 9.992, 22.888], [5.709, 3.311, 24.416], [5.754, 5.045, 20.678], [3.968, 8.877, 22.598], [2.212, 9.422, 17.097], [3.962, 2.161, 23.985], [3.954, 1.168, 20.336], [3.964, 3.625, 22.59], [5.722, 2.245, 20.269], [7.466, 7.41, 23.993], [0.47, 8.881, 22.596], [0.471, 6.158, 22.404], [7.459, 3.631, 22.596], [0.452, 1.185, 20.324], [0.47, 7.414, 23.987], [2.218, 9.999, 22.889], [3.971, 6.154, 22.407], [2.271, 8.984, 19.159], [2.164, 5.0, 20.723], [3.961, 10.32, 18.813], [7.462, 2.164, 23.987], [9.222, 8.561, 24.418], [0.421, 2.501, 18.696], [0.445, 10.229, 18.967], [7.648, 7.168, 12.876], [0.475, 7.754, 18.554], [1.573, 1.397, 15.626], [0.842, 4.872, 15.984], [3.977, 7.808, 18.817], [9.792, 6.784, 15.745], [4.682, 7.652, 14.979], [1.479, 5.732, 13.601], [3.519, 0.75, 16.64], [7.445, 2.6, 14.652], [7.428, 7.663, 18.487], [3.745, 2.301, 18.537], [9.386, 9.437, 16.846], [8.443, 2.153, 12.426], [8.895, 1.481, 16.387], [8.961, 8.749, 13.885], [7.89, 6.086, 16.674], [6.261, 9.811, 14.393], [5.411, 9.453, 16.859], [5.652, 3.627, 18.455], [3.509, 10.078, 14.515], [2.666, 7.719, 14.123]]}, "run_times": ["melt and quench of 2 cells with the learned potential PET-MAD, 64 runs (166 atoms): 2,112 to 5,669 s each on 4 vCPUs (AMD EPYC, Intel Xeon).", "r²SCAN relaxation, 128 runs (166 atoms): 172 to 1,540 s each on 16 vCPUs (AMD EPYC, Intel Xeon).", "HSE06 single point, 4 runs (166 atoms): 456 to 964 s each on 16 vCPUs (AMD EPYC, Intel Xeon)."]}